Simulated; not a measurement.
{"formula": "CuBr", "space_group": "F-43m", "property": "the optical frequencies, with the atoms that move in each", "method": {"name": "lattice dynamics at Γ, starting from the crystal as relaxed in PBE", "program": "our DFT code", "run_in": "PBE", "as_run": ["Our DFT code calculated the vibrations at Γ by perturbation theory in PBE, for the relaxed crystal."], "in_general": "The harmonic frequencies at the zone centre of the primitive cell are calculated in the ground state's own method and magnetic order, for a metal or an insulator. They leave out the longitudinal shift, anharmonicity and the rest of the zone, so they can't show that a crystal is stable. Against 15 or more crystals' measurements, r²SCAN's and HSE06's highest frequency was typically 2 or 3% off, more if soft. Our DFT code gives the force constants, or VASP the forces on displaced atoms, from which our own scripts take them. The scripts impose the crystal's symmetry and the acoustic sum rule, and find the modes."}, "notes": ["Our DFT code calculated the vibrations at Γ by perturbation theory in PBE, for the relaxed crystal."], "values": {"lowest_optical_vibration_at_Γ_in_cm⁻¹": 118, "highest_vibration_at_Γ_without_the_longitudinal_shift_in_cm⁻¹": 118}, "structure": {"cell": {"a": 5.722}, "sites": [["Cu", "4a", 0, 0, 0], ["Br", "4c", 0.25, 0.25, 0.25]], "relaxed_in": "PBE", "starting_structure": "a measured one from the Crystallography Open Database"}, "notes_on_the_results": {"notes": ["Optical vibrations at Γ in cm⁻¹: 118 (×3). Its kinetic energy is 56% Cu and 44% Br. In a polar crystal these are the transverse frequencies.", "Each element's frequency in cm⁻¹, if one of its atoms moved in every primitive cell, all in step, with the other atoms held, as a root mean square over sites and directions: Cu 88 and Br 79. The root mean square of all the frequencies at Γ, with the three acoustic ones as zero, is 83 cm⁻¹."]}, "run_times": {"this_calculation": ["Our DFT code, PBE DFPT Γ-point phonons with their ground state (2 atoms, 9×9×9 k-mesh): 7 s on 4 vCPUs (Intel Xeon)."]}}